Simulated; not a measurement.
{"formula": "CaAgSn2Se4", "space_group": "P2/m", "property": "electric field gradients and quadrupole couplings", "method": {"name": "r²SCAN+rVV10", "program": "dft", "known_error": "In our tests on 74 crystals, 83 quadrupole couplings of various elements lay typically 10% from the measured ones, and within 25% four times in five, though small ones can be far off."}, "notes": ["The gradients are for atoms at rest. Vzz is the tensor's principal value of largest size. A coupling is the size of eQVzz/h, for the isotope's tabulated quadrupole moment Q (Stone, IAEA, INDC(NDS)-0833, 2021). A site's number counts its element's sites in the structure's order.", "Spin–orbit coupling is left out, which can move the gradients at and beside Sn. In our tests it moved some heavy elements' by next to nothing, and Bi's in Bi₂Se₃ by over half."], "caution": "Some of these results are doubtful; see the notes after them.", "structure": {"cell": {"a": 7.087, "b": 4.096, "c": 7.235, "beta": 109.28}, "sites": [["Ag", "1a", 0, 0, 0], ["Ca", "1e", 0.5, 0.5, 0], ["Sn", "1f", 0, 0.5, 0.5], ["Sn", "1g", 0.5, 0, 0.5], ["Se", "2m", 0.2541, 0, 0.7539], ["Se", "2n", 0.2489, 0.5, 0.2468]], "relaxed_in": "r²SCAN+rVV10", "starting_structure": "a calculated one from the Alexandria database"}, "values": {"sites": {"Ag": {"Vzz_1e21_V_per_m2": 0.61, "asymmetry": 0.55}, "Ca": {"Vzz_1e21_V_per_m2": 0.31, "asymmetry": 0.29, "Vzz_axis": "at 75° to its shortest bond (to Se)", "isotope": "43Ca", "quadrupole_coupling_size_MHz": 0.303, "highest_NQR_line_MHz": 0.064}, "Sn1": {"Vzz_1e21_V_per_m2": 0.76, "asymmetry": 0.81}, "Sn2": {"Vzz_1e21_V_per_m2": 1.01, "asymmetry": 0.27}, "Se1": {"Vzz_1e21_V_per_m2": 12.2, "asymmetry": 0.33}, "Se2": {"Vzz_1e21_V_per_m2": -12.7, "asymmetry": 0.22}}}, "ground_state": {"method": "r²SCAN+rVV10", "program": "dft", "energy_above_hull_meV_per_atom": 72, "magnetic_order": "none"}, "notes_on_the_results": {"notes": ["At Ag, Sn1, Sn2, Se1 and Se2, a coarser mesh of k-points may change the gradient by up to a quarter, or by 0.04 × 10²¹ V/m² where it is small.", "Where the asymmetry is near 1, Vzz's sign and axis say little."]}, "run_times": {"this_property": ["r²SCAN+rVV10 single point with electric field gradients, 2 runs (8 atoms): 21 s (960 k-points) and 30 s (1,920 k-points) on 16 vCPUs (AMD EPYC)."]}}